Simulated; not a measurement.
{"film": "amorphous In–Sn–Zn oxide (In:Sn:Zn = 4:1:1)", "defect": "a proton", "series": "Protons in whole cells of amorphous oxides, from film to film", "method": "Plane-wave PAW DFT in our DFT code, at the one k-point (¼, ¼, ¼) and at the film's own fixed lattice. r²SCAN found the structures, with the middle of a smooth cutoff at 330 eV in the searches and then at 540 eV. HSE06, DD-PBE0 and HISS are single points at those structures, at 510 eV. DD-PBE0 has 1/ε∞ = 0.248 of exact exchange, by the film's calculated ε∞, and HISS is a double range-separated hybrid. An even number of electrons was relaxed without spin, and then tested for a lower magnetic state in r²SCAN, but not in the hybrids. \"HSE06, relaxed\" has each structure converged again in HSE06. The search alone was at the k-point (½, ½, ½). A site is named by the metals about its O in the perfect film. The proton was relaxed from three starts on every O, and from more on the lower ones, with no anneal of the film. The hydride was relaxed in holes throughout the cell, and again about the lowest. A minimum or a hop wasn't kept if its atoms that move over 0.5 Å are 20 or more, and form a chain across the cell, and so join their own images. A glass can relax for good when it's disturbed. So at low or limiting minima the defect was undone and the film relaxed, and any gain of over 0.05 eV was added back there, and at each minimum that is nearer to that film than to the first. That test can miss a gain, so a low site may still owe some of its depth to one. It can also find a gain that a form hadn't taken, which puts that form too high. At −1, H was also searched throughout the cell as a hydroxyl beside two electrons that metals trap, mostly by drawing two metals together as the O between them made way, or by making room for a lone pair on any Sn, Sb or Ge. That search was at (¼, ¼, ¼), and passed over any form whose undoing left the glass itself lower. Each such form has its own correction for images. It had no hops, so how fast it arises is unknown. Hops between those minima were then tried in rounds, the likeliest to carry the flow first, by nudged elastic bands or from guessed saddles, and each saddle was converged and relaxed down both sides. It gets the lesser of their gains, and lies no lower than either. A converged elastic band also joins its own ends, at its top, and a low one that failed to was run longer, with twice the images. A band can step over a narrow saddle or a gain, or pass through a minimum or a hop that spans the cell, and so may join its ends too low. The search paired only minima whose O lie within 3.5 Å in the perfect film, and tried at most two hops between two O. But the film can shift two O together, so a last stage also allowed pairs whose O lie further apart, and any hop that was guessed to be low. It tried those that were likely to lower the way across, in up to six rounds. The long-range barrier is the top of the lowest way that was found from a site to its own periodic image, over the cell's lowest site, without the zero-point energy. The diffusivity D is that of one defect in equilibrium on the whole periodic network, as the mean of three axes. The search aims at the lowest way in any direction, so D is often that of one channel, which repeats from cell to cell. Rates are from harmonic transition-state theory with quantum modes and no thermal expansion, times Skodje and Truhlar's tunnelling factor for a parabolic barrier. A prefactor is one saddle's rate divided by exp(−barrier/kT), so it includes the zero-point energy, which the barrier leaves out. Every method's rate has r²SCAN's prefactor, in which any other mode within 15 cm⁻¹ of zero counts as 15. The modes are the whole cell's, at the search's settings. A site's share of the time includes its vibrations' free energy, and a rate from the lowest site counts only for that site's share. Only the sites and saddles that matter most were converged at 540 eV, and have their own hybrids and modes. The rest keep the search's energies, moved as those moved on average, though a hybrid can reorder them by a few tenths of an eV. A step's free energy is never taken as lower than that of either end. Where unconverged minima more than halved D in that way, the weightiest were converged too. A missed hop would make D too low, and a missed deeper site too high. A real film also has rarer and deeper sites than one cell, and other defects that trap, so fewer defects should move more slowly there. A formation energy has the Fermi level at the same method's conduction edge, with the atoms at rest, counts O from ½O₂ and H from ½H₂, and has Kumagai and Oba's correction for a charge's images, as the mean over the cell's converged structures at that charge. The level is the Fermi level at which the lowest forms that were found at the two charges tie, wherever they lie in the cell. It's counted from that edge, so one in the gap is negative. D at the edge is for the Fermi level at the conduction edge, if the proton freely becomes the cell's lowest hydride or, where that was searched, its lowest hydroxyl beside two trapped electrons, which are assumed not to move. It counts H's own three modes in each. A hydride can in fact hop, which may raise it by several decades where the (+1/−1) level is in the gap, while a lower form at −1 would lower it. A metal counts as bonded to O and to H within 2.65 and 2.45 Å for In, 2.6 and 2.35 Å for Sn and 2.5 and 2.25 Å for Zn. A bond to O is broken or made if it passes that by 0.15 Å on both sides.", "film's_making": "The film is modelled by 6 cubic and periodic cells of 150 atoms, with no surface and no hydrogen of their own. They're fully oxidised (In at +3, Sn at +4, Zn at +2), so no cation dopes them, and they have no carriers. A learned potential cooled each from a melt, at 30 K/ps from 1,900 to 700 K, at no pressure. Its cations began mixed at random, and cells so small can't show whether they would separate. r²SCAN relaxed the cells to zero pressure, though a cube keeps a shear stress, mostly of 1 to 2 GPa, and aged them: it put a vacancy (neutral, and +2) or a proton at each O, or a hydride beside each metal atom, relaxed, undid that and relaxed again, and kept forms that were over 0.04 eV lower with no O–O or metal–metal bond. A wider search can still find lower ones. A sputtered or ALD film isn't made so, and its structure may differ.", "known_errors": "The following tests are of the same methods in amorphous In–Ga–Zn oxides, and not in this film. In six cells of different compositions, r²SCAN's search went on with more starts at every O and about 70% more hops, but within its limits on which minima it pairs. That moved the barrier by at most 0.04 eV (3%), and D at 300 °C by at most 0.4 of a decade. An anneal by a learned potential, of 32 ps at up to 900 K, then led to a deeper site in two, by 0.12 and 0.18 eV (9 and 15% of the barrier, and about a decade in D), or in all six, by up to 0.5, if changes that span the cell count. In 14 cells the lowest site and the two weightiest saddles were converged again in a cell eight times as large, in r²SCAN at the lower cutoff and with no new search. The heights of 27 saddles moved by 0.12 eV (root mean square; 9% of the mean barrier), and by up to 0.3, while 1 didn't converge. None of those cells was of lowered density. Some of a site's depth in a hybrid may be a gain of the film's that r²SCAN lacks. The remaining tests were of single hops in such films. At the full cutoff and with opposite finite differences, 12 hops' r²SCAN prefactors moved by 0.08 of a decade (root mean square; 20%), but the harmonic approximation itself wasn't tested. At the same structures, 31 r²SCAN barriers differed in VASP by 0.05 eV (root mean square; 6%). Against the RPA at the same structures, 36 barriers of defects with H were on average 12% lower in r²SCAN, and 7 to 8% in HSE06 and DD-PBE0, while HISS's scattered by 12%. For 24 of bare vacancies, the root mean square difference was 5% in HSE06 and DD-PBE0, 10% in r²SCAN and 14% in HISS.", "lab_check": "Nothing that this method gives for defects in this film has been checked against measurements. Against six measured amorphous oxides with Sn or Mg, HSE06's gaps were on average 31% too narrow, and HISS's and DD-PBE0's 12 and 15% off (root mean squares). What follows is of the same method in oxides of In, Ga and Zn alone. For H⁺ in crystalline In₂O₃, HSE06's diffusivity at 450 °C was 6 times the measured one, within our bar of 30 times, but its activation energy was 44% (0.21 eV) too high, which misses our bar of 25%. In amorphous InGaZnO₄, HSE06's diffusivity (a geometric mean of eight cells) was off from four measured ones by a factor of 12 (from the logarithms' root mean square), within the bar of 30, being about 12 times too low at 100 °C and 19 times too high at 400. Its activation energy was 54% (0.44 eV) over the slope through those four, which misses the bar of 25%, and the other methods' were 46 to 68% over. The search was widened after the first comparison, in which HSE06 had a factor of 14 and 61%. The four are from one study, by way of a later paper's figure, of films rich in H whose ratio we took to be 1:1:1, and don't lie on one line: deuterium's slope up to 200 °C is 0.89 eV, and H's from 300 °C is 1.29. In crystalline ZnO, where we set no bar as measured slopes disagree, HSE06's diffusivity at 300 °C was about 85 times two measured ones, which traps may lower. Models of films' anneals and transistors' drift that were built on like calculations have missed their tests against measurements.", "cell": {"name": "cell 4", "atoms": "In40 Sn10 Zn10 O90", "side_Å": 12.44, "film's_density_g/cm³": 6.72, "defects_per_cm³": "5e+20"}, "search": "408 relaxations and 360 tried hops gave 290 minima and 248 saddles that were kept. Of those, 5 sites and 12 tops were converged at 540 eV and kept, which in r²SCAN at 300 °C have 99% of the defect's time and 63% of the resistance. The main ones are given.", "lowest_sites": [{"site": "O 144 (In2Sn)", "hydrogen": [{"nearest_O_Å": 0.982, "next_O_Å": 2.01, "between_those_O_Å": 2.99, "nearest_O's_metals": "Sn at 2.14 Å (6 O), In at 2.19 Å (6 O), In at 2.56 Å (6 O)", "Bader_charge_e": 0.61}], "film's_change": {"furthest_move": "O by 0.45 Å", "bonds_broken": "1 In–O", "bonds_made": "2 In–O"}, "over_the_lowest_eV": {"r²SCAN": 0.0, "HSE06": 0.0, "DD-PBE0": 0.0, "HISS": 0.01, "HSE06, relaxed": 0.0}, "share_of_the_defect's_time_in_r²SCAN": {"100 °C": "76%", "400 °C": "53%"}}, {"site": "O 117 (In3)", "hydrogen": [{"nearest_O_Å": 1.021, "next_O_Å": 1.59, "between_those_O_Å": 2.61, "nearest_O's_metals": "In at 2.14 Å (6 O), In at 2.21 Å (6 O), In at 2.23 Å (6 O)", "Bader_charge_e": 0.63}], "film's_change": {"furthest_move": "O by 0.29 Å"}, "over_the_lowest_eV": {"r²SCAN": 0.07, "HSE06": 0.09, "DD-PBE0": 0.09, "HISS": 0.15, "HSE06, relaxed": 0.1}, "share_of_the_defect's_time_in_r²SCAN": {"100 °C": "7%", "400 °C": "9%"}}, {"site": "O 68 (In2Zn)", "hydrogen": [{"nearest_O_Å": 0.962, "next_O_Å": 2.17, "between_those_O_Å": 3.07, "nearest_O's_metals": "Zn at 2.12 Å (4 O), In at 2.17 Å (6 O), In at 2.18 Å (6 O)", "Bader_charge_e": 0.56}], "film's_change": {"furthest_move": "In by 0.32 Å"}, "over_the_lowest_eV": {"r²SCAN": 0.14, "HSE06": 0.08, "DD-PBE0": 0.08, "HISS": 0.0, "HSE06, relaxed": 0.09}, "share_of_the_defect's_time_in_r²SCAN": {"100 °C": "0%", "400 °C": "2%"}}], "lowest_way_across_in_r²SCAN": {"steps": 19, "sites": "O 109 (In3Zn), O 145 (In3), O 94 (In2Sn), O 117 (In3), O 146 (In3), O 120 (In3), O 83 (In3), O 77 (In4), O 109 (In3Zn)"}, "limiting_steps": [{"step": "the proton turns on its O", "top": "a saddle", "sites": ["In3Zn"], "H_moves_Å": 2.0, "film's_change": {"furthest_move": "Zn by 0.79 Å", "move_over_0.5_Å": "1 Zn and 1 O", "bonds_broken": "2 In–O and 1 Zn–O", "bonds_made": "1 Zn–O"}, "hydrogen": [{"nearest_O_Å": 0.97, "next_O_Å": 1.99, "between_those_O_Å": 2.78, "nearest_O's_metals": "In at 2.17 Å (5 O), In at 2.20 Å (6 O), Zn at 2.32 Å (4 O)", "Bader_charge_e": 0.56}], "atoms_within_3.5_Å_of_the_moving_H_xyz": "H 0.00 0.00 0.00; O 0.66 0.71 0.04; O -0.07 -1.93 -0.47; In -0.62 -1.50 1.50; In 0.55 0.82 -2.12; O -2.33 -0.46 0.38; O -0.91 0.41 2.43; In 0.71 1.87 1.90; O -1.42 0.20 -2.41; O -1.77 2.41 -0.64; Zn 2.97 0.72 -0.22; O 2.47 -0.13 -1.86; In 1.91 -2.17 -1.26; In -1.33 -1.92 -2.18; In -3.02 0.78 -1.18; Zn -2.81 0.77 1.90", "imaginary_wavenumber_cm⁻¹": 428, "over_the_lowest_site_eV": {"r²SCAN": 1.22, "HSE06": 1.17, "DD-PBE0": 1.17, "HISS": 1.13, "HSE06, relaxed": 1.17}, "prefactor_from_r²SCAN's_lowest_site_THz": {"100 °C": 36.0, "200 °C": 36.0, "300 °C": 37.0, "400 °C": 38.0}, "share_of_the_network's_resistance_in_r²SCAN": {"100 °C": "24%", "400 °C": "10%"}, "sets_the_barrier_in": ["r²SCAN"]}, {"step": "the proton turns on its O", "top": "a saddle", "sites": ["In2Sn"], "H_moves_Å": 2.27, "film's_change": {"furthest_move": "O by 0.35 Å"}, "hydrogen": [{"nearest_O_Å": 0.958, "next_O_Å": 2.41, "between_those_O_Å": 2.98, "nearest_O's_metals": "In at 2.12 Å (6 O), In at 2.14 Å (6 O)", "Bader_charge_e": 0.52}], "atoms_within_3.5_Å_of_the_moving_H_xyz": "H 0.00 0.00 0.00; O 0.34 0.03 0.89; Sn -0.04 -0.45 -2.34; O 1.38 0.90 -1.75; In -1.02 1.50 1.64; In 1.17 -1.88 1.34; O -1.66 -1.40 -1.64; O -2.35 -0.27 1.43; O 0.85 -2.17 -1.74; O -1.06 1.33 -2.39; O -0.30 2.94 0.06; O 2.88 -1.15 0.31; In 3.17 0.72 -0.72; Sn 0.32 2.78 -1.93; O -0.49 -3.31 0.76", "imaginary_wavenumber_cm⁻¹": 603, "over_the_lowest_site_eV": {"r²SCAN": 1.22, "HSE06": 1.2, "DD-PBE0": 1.2, "HISS": 1.19, "HSE06, relaxed": 1.21}, "prefactor_from_r²SCAN's_lowest_site_THz": {"100 °C": 34.0, "200 °C": 32.0, "300 °C": 32.0, "400 °C": 33.0}, "share_of_the_network's_resistance_in_r²SCAN": {"100 °C": "18%", "400 °C": "14%"}}, {"step": "the proton moves to another O, with its O–H bond whole at the top", "top": "a saddle", "sites": ["In3Zn", "In3Zn"], "H_moves_Å": 0.8, "film's_change": {"furthest_move": "Zn by 1.68 Å", "move_over_0.5_Å": "1 Zn and 1 O", "bonds_broken": "2 In–O and 2 Zn–O", "bonds_made": "2 In–O and 2 Zn–O"}, "hydrogen": [{"nearest_O_Å": 1.04, "next_O_Å": 1.44, "between_those_O_Å": 2.46, "nearest_O's_metals": "In at 2.14 Å (5 O), In at 2.20 Å (6 O)", "Bader_charge_e": 0.6}], "atoms_within_3.5_Å_of_the_moving_H_xyz": "H 0.00 0.00 0.00; O -0.70 -0.76 0.11; O 1.19 0.81 -0.01; Zn 1.73 -1.07 -0.49; In -0.86 0.26 2.05; In -1.05 -0.91 -2.00; O -0.48 1.07 -2.50; O 0.92 -1.83 -2.00; O 1.08 -0.85 2.55; In 1.11 2.21 -1.58; In 2.44 0.82 1.76; O -1.84 2.02 1.53; O -3.24 0.72 -0.79; O 0.95 1.99 2.64", "imaginary_wavenumber_cm⁻¹": 48, "over_the_lowest_site_eV": {"r²SCAN": 1.23, "HSE06": 1.21, "DD-PBE0": 1.21, "HISS": 1.19, "HSE06, relaxed": 1.22}, "prefactor_from_r²SCAN's_lowest_site_THz": {"100 °C": 17.0, "200 °C": 15.0, "300 °C": 13.0, "400 °C": 11.0}, "share_of_the_network's_resistance_in_r²SCAN": {"100 °C": "10%", "400 °C": "3%"}, "sets_the_barrier_in": ["HISS"]}, {"step": "the proton turns on its O", "top": "a saddle", "sites": ["In3"], "H_moves_Å": 2.25, "film's_change": {"furthest_move": "O by 0.33 Å"}, "hydrogen": [{"nearest_O_Å": 0.97, "next_O_Å": 2.32, "between_those_O_Å": 2.94, "nearest_O's_metals": "In at 2.19 Å (6 O), In at 2.21 Å (6 O), In at 2.63 Å (5 O)", "Bader_charge_e": 0.57}], "atoms_within_3.5_Å_of_the_moving_H_xyz": "H 0.00 0.00 0.00; O 0.05 -0.95 0.21; O -0.56 0.73 -2.13; In -1.10 -1.35 -1.64; Zn 0.36 2.11 -1.18; In 0.12 -0.59 2.37; O -2.19 1.12 0.16; O 1.91 1.76 0.07; O -0.33 1.56 2.42; O -1.95 -1.19 2.42; O -0.49 3.44 -0.05; O -3.07 -1.38 -0.89", "imaginary_wavenumber_cm⁻¹": 410, "over_the_lowest_site_eV": {"r²SCAN": 1.24, "HSE06": 1.24, "DD-PBE0": 1.25, "HISS": 1.27, "HSE06, relaxed": 1.25}, "prefactor_from_r²SCAN's_lowest_site_THz": {"100 °C": 43.0, "200 °C": 39.0, "300 °C": 38.0, "400 °C": 37.0}, "share_of_the_network's_resistance_in_r²SCAN": {"100 °C": "1%", "400 °C": "2%"}, "sets_the_barrier_in": ["HSE06", "DD-PBE0", "HSE06, relaxed"]}], "long-range_barrier_eV": {"r²SCAN": 1.22, "HSE06": 1.25, "DD-PBE0": 1.25, "HISS": 1.19, "HSE06, relaxed": 1.25}, "its_range_across_methods": {"eV": 0.06, "percent_of_their_mean": 5}, "that_barrier_plus_the_lowest_site's_formation_energy_eV": {"r²SCAN": -0.34, "HSE06": -0.19, "DD-PBE0": 0.1, "HISS": 0.12, "HSE06, relaxed": -0.14}, "level_(+1/−1)_between_the_lowest_forms,_with_H⁻_alone_at_−1,_from_the_conduction_edge_eV": {"r²SCAN": 1.5, "HSE06": 1.37, "DD-PBE0": 1.07, "HISS": 0.94, "HSE06, relaxed": 1.34}, "that_level_with_the_lower_of_H⁻_and_a_hydroxyl_beside_two_trapped_electrons_eV": {"r²SCAN": 1.14, "HSE06": 0.98, "DD-PBE0": 0.69, "HISS": 0.65, "HSE06, relaxed": 0.93}, "methods_agree_on_that_one's_sign": true, "note_on_it": "In r²SCAN and HSE06 it rests on a shallow trap, whose electrons the band may take in a larger cell.", "diffusivity": {"100 °C": {"log10_of_D_in_cm²/s": {"r²SCAN": -17.0, "HSE06": -17.2, "DD-PBE0": -17.2, "HISS": -17.6, "HSE06, relaxed": -17.2}, "range_in_decades": 0.6, "log10_of_D_at_the_edge": "the same", "proton's_over_deuteron's_in_r²SCAN": 1.6}, "200 °C": {"log10_of_D_in_cm²/s": {"r²SCAN": -13.6, "HSE06": -13.8, "DD-PBE0": -13.8, "HISS": -14.2, "HSE06, relaxed": -13.8}, "range_in_decades": 0.6, "log10_of_D_at_the_edge": "the same", "proton's_over_deuteron's_in_r²SCAN": 1.5}, "300 °C": {"log10_of_D_in_cm²/s": {"r²SCAN": -11.4, "HSE06": -11.6, "DD-PBE0": -11.6, "HISS": -12.0, "HSE06, relaxed": -11.6}, "range_in_decades": 0.6, "log10_of_D_at_the_edge": "the same", "proton's_over_deuteron's_in_r²SCAN": 1.4}, "400 °C": {"log10_of_D_in_cm²/s": {"r²SCAN": -9.9, "HSE06": -10.1, "DD-PBE0": -10.1, "HISS": -10.5, "HSE06, relaxed": -10.1}, "range_in_decades": 0.6, "log10_of_D_at_the_edge": "the same", "proton's_over_deuteron's_in_r²SCAN": 1.4}}, "Arrhenius_fit_of_D": {"activation_energy_eV": {"r²SCAN": 1.18, "HSE06": 1.18, "DD-PBE0": 1.18, "HISS": 1.19, "HSE06, relaxed": 1.19}, "log10_of_D0_in_cm²/s": {"r²SCAN": -1.0, "HSE06": -1.2, "DD-PBE0": -1.2, "HISS": -1.5, "HSE06, relaxed": -1.2}}, "notes": ["The defect was undone at 63 minima of charge +1, and the film gained under 0.05 eV at each.", "At 1 of the converged sites and tops the run in relaxed HSE06 failed or moved away, so the HSE06 single point stands in, plus the others' mean change on relaxing."], "run_times": ["rough r²SCAN relaxations of a search, in our DFT code, 69 runs (150 atoms): 35 to 441 s each on 4 vCPUs (AMD EPYC, AMD EPYC 9755, Intel Xeon).", "rough r²SCAN searches for saddles, from guesses or nudged elastic bands, with their descents, in our DFT code, 358 runs (151 atoms): 73 to 4,796 s each on 4 vCPUs (AMD EPYC, AMD EPYC 9755, Intel Xeon).", "r²SCAN relaxation and single point, in our DFT code, 5 runs (151 atoms): 196 to 826 s each on 8 vCPUs (AMD EPYC, Intel Xeon).", "single points in HSE06, DD-PBE0, HISS, with the search for lower states, in our DFT code, 17 runs (151 atoms): 36 to 51 s each on one H100.", "HSE06 relaxation and single point, in our DFT code, 5 runs (151 atoms): 20 to 30 s each on one H100.", "the whole cell's rough r²SCAN force constants, by finite differences, in our DFT code, 17 runs (151 atoms): 101 to 147 s each on one H100.", "r²SCAN saddle search and single point, in our DFT code, 12 runs (151 atoms): 208 to 788 s each on 8 vCPUs (AMD EPYC, Intel Xeon).", "HSE06 saddle search and single point, in our DFT code, 11 runs (151 atoms): 26 to 55 s each on one H100.", "the molecule H₂ in each method, in our DFT code (2 atoms): 56 s on one H200."]}